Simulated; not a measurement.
{"formula": "NiMn3O8", "space_group": "R-3m", "property": "effective masses", "method": {"name": "r²SCAN+U+rVV10 without spin–orbit coupling or phonons, as the bare bands' conductivity masses, averaged over each edge's carriers at 300 K", "program": "The DFT code and BoltzTraP2 26.3.1"}, "notes": ["A carrier's mass is the harmonic mean over directions.", "The distance to the next band is the least at one k-point, among the states within 0.1 eV of the edge.", "A density-of-states mass is that of one band with both spins which would hold as many carriers.", "The moments are held in their order, which a real crystal may have lost at 300 K. Another order, even of nearly the same energy, can halve or double a heavy mass.", "These masses can depend strongly on the U, and with the same U two codes differed by a quarter in one of our tests. Real carriers in such a crystal may hop as small polarons, which are left out.", "Coordinates of k are in the reciprocal axes of the conventional cell.", "The remaining notes are on the crystal's structure and ground state.", "In our tests on oxides, the gap in r²SCAN with a U missed measured ones by 0.5 eV on average, and was about as often too wide as too narrow.", "r²SCAN+U+rVV10 can choose the wrong magnetic order, or give one to a crystal that really has none."], "caution": "Some of these results are doubtful; see the notes after them.", "structure": {"cell": {"a": 5.685, "c": 13.224}, "sites": [["Ni", "3a", 0, 0, 0], ["Mn", "9e", 0.5, 0, 0], ["O", "6c", 0, 0, 0.2618], ["O", "18h", 0.1645, 0.8355, 0.0715]], "relaxed_in": "r²SCAN+U+rVV10 (U = 2.4 eV on Ni and 1.7 eV on Mn)", "starting_structure": "a calculated one from the Alexandria database"}, "values": {"electron_mass_mₑ": 1.2, "electron_masses_by_direction_mₑ": {"in the ab plane": 1.1, "along c": 1.6}, "electron_density_of_states_mass_mₑ": 1.6, "effective_density_of_conduction_states_at_300_K_per_cm3": 5.1e+19, "conduction_bottom_at": "zone-boundary point k = (0, 0.5, 1)", "distance_to_the_next_conduction_band_of_its_spin_eV": 0.61, "distance_to_the_conduction_bottom_of_the_other_spin_eV": 0.31, "hole_mass_mₑ": 4.0, "hole_masses_by_direction_mₑ": {"in the ab plane": 2.9, "along c": 18}, "hole_density_of_states_mass_mₑ": 14, "effective_density_of_valence_states_at_300_K_per_cm3": 1.4e+21, "valence_top_at": "near k = (0.03, 0.33, 0.58)", "distance_to_the_next_valence_band_of_its_spin_eV": 0.15, "distance_to_the_valence_top_of_the_other_spin_eV": 0.16}, "ground_state": {"method": "r²SCAN+U+rVV10", "program": "dft", "energy_above_hull_meV_per_atom": 130, "magnetic_order": "ferromagnetic", "kind_of_order_is_decided_in_this_method": false}, "notes_on_the_results": {"notes": ["HSE06 puts the valence top near k = (0.25, 0.25, 0), so the holes' masses may differ from these.", "The gap of these bands, 1.29 eV, is well under HSE06's, 2.52, but HSE06 can overstate the gaps of such compounds, so either may be the nearer.", "The remaining notes are on the crystal's structure and ground state.", "The magnetic order is undecided, since the lowest states are too close to rank with confidence.", "The gap depends on the order: in r²SCAN+U+rVV10 and on the same k-points, another state, with opposed spins and no net moment, has a gap that is 0.21 eV wider."], "on_the_method": {"known_error": "We have no test on magnets or on bands as narrow as its holes', whose masses depend strongly on the functional and the U, and whose real carriers often hop as small polarons."}}, "run_times": {"this_property": ["r²SCAN+U+rVV10 single point with band energies, 7 runs (12 atoms, 400 k-points, spin-polarised): from 9 s (bands at 1 k-point) to 30 s (bands at 320 k-points) on 16 vCPUs (AMD EPYC), summing to 1.9 min.", "BoltzTraP2, band interpolation and Boltzmann transport (12 atoms, 7 bands, 585 irreducible k-points): 47 s on 4 vCPUs (Intel Xeon).", "Together these used 34 vCPU-minutes."]}}